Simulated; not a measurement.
{"formula": "LaMn2C3", "space_group": "Cmcm", "property": "Bader charges", "method": {"name": "r²SCAN, with Bader's analysis of the density", "program": "our DFT code", "known_error": "In our tests on over 100 crystals, our DFT code's and VASP's mean charges of an element differed by 0.01 e in the median, and by about 0.3 e at most, in perchlorates, where our DFT code's match a calculation with all the electrons."}, "notes": ["Sites are numbered by element in the order of the structure's list, and are given only where an element's atoms differ by 0.05 e or more.", "A Bader charge is not an oxidation state: in a salt it's usually smaller, and in an alloy it also counts how the atoms share the space.", "Our own script averages the atoms' charges, and gives any maximum of the density on a bond between two like atoms of a non-metal or metalloid to those atoms.", "Electrons between the atoms, as in an electride, count as an atom's unless the density has a maximum there.", "The remaining notes are on the crystal's structure and ground state.", "r²SCAN can give a metal moments that are too large, or that the real one lacks, and can choose the wrong order."], "structure": {"cell": {"a": 6.535, "b": 9.781, "c": 4.902}, "sites": [["La", "4c", 0, 0.2073, 0.25], ["Mn", "8e", 0.31, 0, 0], ["C", "4c", 0, 0.5825, 0.25], ["C", "8g", 0.1076, 0.9242, 0.25]], "relaxed_in": "r²SCAN", "starting_structure": "a calculated one from the Alexandria database"}, "values": {"mean_charges_e": {"La": 1.7, "Mn": 0.82, "C": -1.12}, "charges_of_unlike_sites_e": {"C1": -1.4, "C2": -0.97}, "mean_basin_volumes_Å3": {"La": 21.2, "Mn": 10.0, "C": 12.4}}, "ground_state": {"method": "r²SCAN", "program": "our DFT code", "energy_above_hull_meV_per_atom": 130, "magnetic_order": "antiferromagnetic"}, "run_times": {"this_property": ["Our DFT code, r²SCAN single point with Bader charges (24 atoms, 288 k-points, spin-polarised): 78 s on 16 vCPUs (Intel Xeon)."]}}